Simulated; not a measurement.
{"formula": "Pd7AgP2", "space_group": "I4/mmm", "property": "plasma frequency and Fermi velocity", "method": {"name": "r²SCAN", "program": "The DFT code and BoltzTraP2 26.3.1", "known_error": "In our tests on 28 metals, its plasma frequencies missed the measured ones by 13% in the median and were mostly too high, most of all in the magnets Fe and FeSn, at 1.7 and 2.6 times the measured."}, "notes": ["BoltzTraP2 interpolated the bands from 335 irreducible k-points. The sums over the Fermi surface are at 300 K, without spin–orbit coupling. The plasma frequency is Drude's, unscreened. All electrons are taken to have one mean free path λ, which isn't calculated. Correlations that make electrons heavier are left out."], "values": {"plasma_frequency_eV": 4.19, "rms_fermi_velocity_1e5_m_per_s": 4.73, "resistivity_times_mean_free_path_1e-16_ohm_m2": 15.3, "lowest_plasma_frequency_eV": 4.06, "highest_plasma_frequency_eV": 4.43, "resistivity_times_mean_free_path_along_best_axis_1e-16_ohm_m2": 14.9, "resistivity_times_mean_free_path_along_worst_axis_1e-16_ohm_m2": 15.5}, "structure": {"cell": {"a": 3.954, "c": 19.572}, "sites": [["Pd", "2a", 0, 0, 0], ["Pd", "4d", 0, 0.5, 0.25], ["Pd", "8g", 0, 0.5, 0.1059], ["Ag", "2b", 0, 0, 0.5], ["P", "4e", 0, 0, 0.1712]], "relaxed_in": "r²SCAN", "starting_structure": "a calculated one from the Alexandria database"}, "ground_state": {"method": "r²SCAN", "program": "dft", "energy_above_hull_meV_per_atom": 53, "magnetic_order": "none"}, "notes_on_the_results": {"notes": ["The plasma frequency is 4.06 eV in the ab plane and 4.43 along c, with a root mean square of 4.19. On their own k-mesh, these sums have 0.46 states per eV and atom at the Fermi level.", "The resistivity times λ is 15.5 × 10⁻¹⁶ Ω m² in the ab plane and 14.9 along c, with a harmonic mean of 15.3."]}, "run_times": {"this_property": ["r²SCAN single point with band energies (10 atoms, 288 k-points, bands at 65 k-points): 33 s on 4 vCPUs (Intel Xeon).", "r²SCAN single point with band energies, 4 runs (10 atoms, 288 k-points): from 9 s (bands at 335 k-points) to 22 s (bands at 320 k-points) on 16 vCPUs, summing to 53 s.", "BoltzTraP2, band interpolation and Boltzmann transport, 3 runs (10 atoms, 6 bands): from 5 s (157 irreducible k-points) to 7 s (335 irreducible k-points) on 4 vCPUs (Intel Xeon), summing to 18 s.", "Together these used 18 vCPU-minutes."]}}